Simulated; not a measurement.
{"property": "formation energy and charge levels of a defect in a 2D semiconductor or insulator", "host": "monolayer MoSe₂ (2H)", "formula": "MoSe2", "defect": "P on a site of Se", "symbol": "P_Se", "series": ["Atoms on a site of Se, in monolayer MoSe₂, with what is put in changing", "Monolayers with P on the site of an anion, with the host changing"], "method": "Plane-wave PAW DFT in our DFT code, on a free-standing monolayer that repeats only in its plane, with no symmetry and no vibrations. r²SCAN+rVV10 made 56 rough relaxations in a cell of 48 sites at one k-point, from different sites, remade bonds, random moves and net spins, and from the lowest neutral shapes among 120 relaxations in the learned potential PET-MAD and in another. r²SCAN+rVV10 relaxed the lowest few at each charge in the main cell of 108 sites at Γ, and HSE06, which has no dispersion here, relaxed the lowest few of those, and each charge's shape at the next. r²SCAN+rVV10 also tried HSE06's lowest. rev-vdW-DF2 relaxed only r²SCAN+rVV10's lowest, or failing that HSE06's. Each of these three functionals has its own lattice, which is held. Forces were brought under 0.025 eV/Å. The charges from −2 to +2 were tried. The screened hybrid is a single point on HSE06's structure. It is r²SCAN with a share of exact exchange that follows the sheet's calculated screening, from 6% at short range to 100% at long range. Spin–orbit coupling is only in the values that name it, which are single points with any moment along the normal. Each listed charge's lowest state in the main cell was tested by our DFT code's search for lower electronic states. A charged cell is corrected to a lone defect by our own form of the dielectric-slab correction (after Komsa and others, Phys. Rev. X 4, 031044), with r²SCAN+rVV10's static polarisabilities and the far atoms' potentials.", "lab_check_and_known_error": "This kind missed its lab check for levels, sites and ionisation energies, and passed it for the type of doping. The levels were measured by tunnelling in Mo and W dichalcogenides on substrates, while these sheets are free, and are themselves uncertain by 0.1 to 0.35 eV. With spin–orbit shifts added, HSE06's one-electron levels missed 21 measured depths by 0.30 eV on average (14% of the gap, against a mark of 10%), mostly by being shallower, and ordered 87% of clearly different pairs rightly. Its charge transition levels missed 12 by 0.29 eV (15%), the screened hybrid's by 0.27 (14%), and both ordered only 55% rightly. HSE06 had the measured type of doping in 24 of 26 cases, and the site, shape or spin in 10 of 14, some of them measured on thicker crystals, and two hosts' ionisation energies missed by 3% on average. Before doubtful measurements were set aside those were 25 of 29, 10 of 15 and, for three hosts, 6%. No formation energy was checked against a measurement. In r²SCAN+rVV10, and mostly in Mo and W dichalcogenides, a cell about twice as large moved formation energies and levels by 0.02 eV on average (under 1% of the mean energy or gap), though a shallow carrier's can move by 0.2. In that functional VASP repeated 49 formation energies to 0.02 eV on average (0.7% of their mean size), and 99 levels to under 0.01 eV (0.3% of the gap). In 59 cases from across this kind, a search with three times the starts found an HSE06 state that was over 0.1 eV lower (4% of a typical gap) at 10 of 195 charges, by up to 0.85 eV, though at none in a Mo or W dichalcogenide.", "definitions": "A defect counts as named while its guests stay near their sites and no other atom leaves its own by most of a bond. Other defects of the same atoms, such as swaps, weren't searched in full. Charge transition levels are thermodynamic, between the lowest shapes and spins found at each charge, and include the weakly screened energy of charging a sheet in vacuum. Of the band gaps, only the screened hybrid's and G₀W₀'s have that energy too, so a level just beyond another method's edge (a negative depth) can be inside a free sheet's gap. The screened hybrid's depths can be a few tenths of an eV too large, as its gap is mostly wider than G₀W₀'s and lacks spin–orbit coupling. A substrate or a dielectric would narrow the gap, and make donors and acceptors shallower. A carrier spreads over the cell if its mean weight on the outer half of the atoms is over 60% of that on all. A charge that is only such a carrier isn't counted, and a method that doesn't hold a charge has no value for its levels. A defect that is positive at mid-gap acts as a donor, and one that is negative as an acceptor, while a neutral one may still be a deep trap. There two charges are given where a level lies within 0.1 eV, and a neutral defect's spread carrier counts as given up. The screening length is 2π times the in-plane polarisability. One-electron levels are Kohn–Sham eigenvalues above that method's valence band, aligned by the far atoms with no charge correction. They're among the ten bands on either side of the last filled one, less those that spread over the cell. Without spin or spin–orbit coupling each holds two electrons. HSE06's solid reservoirs have r²SCAN+rVV10's cells, which are scaled to its own minimum unless they hold layers, chains or molecules. In a limit that is rich in one of the host's elements, the monolayer sets the other's, and no further compound is considered. A method in which the monolayer is unstable against its elements has no such limits. Heights count from the bent sheet, and nearest atoms are in Å from the defect's middle, with z along the normal. Moments are Hirshfeld's. A small v is a vacancy.", "notes": ["At the charge +2, r²SCAN+rVV10 didn't hold a further hole at the defect.", "At the charge -2, r²SCAN+rVV10 didn't hold a further electron at the defect."], "host_values": {"lattice_constants_Å": {"HSE06": [3.281], "r²SCAN+rVV10": [3.304], "rev-vdW-DF2": [3.304]}, "bonds_in_HSE06_Å": {"Mo–Se": [2.51]}, "band_gap_eV": {"HSE06": 1.98, "screened hybrid": 2.44, "r²SCAN+rVV10": 1.57, "rev-vdW-DF2": 1.49, "r²SCAN+rVV10 with spin–orbit coupling": 1.46, "G₀W₀ from r²SCAN, on HSE06's structure": 2.18}, "valence_band_from_the_vacuum_eV": {"HSE06": -5.72, "screened hybrid": -5.99, "r²SCAN+rVV10": -5.58, "rev-vdW-DF2": -5.53, "r²SCAN+rVV10 with spin–orbit coupling": -5.48}, "static_screening_length_in_r²SCAN+rVV10_Å": 49.5, "carriers_trapped_by_the_perfect_sheet": {"about": "In the same cells and methods, the sheet with no defect was searched for a pair of holes or of electrons that traps itself, from joined atoms and broken bonds, and in HSE06 for a single carrier, from a few distortions. A positive depth means that they are lower trapped than in the band, and a negative one that the state is metastable. No barrier to trapping was calculated, and none of this was checked against a measurement.", "states": [{"carriers": "an electron", "structure_in_HSE06": "No bond is made or broken. The largest moment is 0.53 μB, on Mo.", "transition": "(0/-1)", "below_the_conduction_band_eV": {"HSE06": -0.29, "screened hybrid": -0.07}}]}, "formation_energy_eV_per_formula_unit": {"HSE06": -2.31, "r²SCAN+rVV10": -2.05, "rev-vdW-DF2": -1.85}}, "formation_energy_when_neutral_eV": {"from black P and solid Se (P3_121)": {"HSE06": 1.56, "r²SCAN+rVV10": 1.52, "rev-vdW-DF2": 1.42}, "on the two limits": "They are lower bounds, since a guest's own compounds with the host's elements may form first, which can raise them by several eV.", "Mo-rich, with P from black P": {"HSE06": 0.4, "r²SCAN+rVV10": 0.49, "rev-vdW-DF2": 0.5}, "Se-rich, with P from black P": {"HSE06": 1.56, "r²SCAN+rVV10": 1.52, "rev-vdW-DF2": 1.42}}, "charge_with_the_Fermi_level_at_mid_gap": {"HSE06": "-1", "screened hybrid": "-1", "r²SCAN+rVV10": "-1", "rev-vdW-DF2": "-1"}, "charges_stable_within_the_gap": {"HSE06": [0, -1], "screened hybrid": [0, -1]}, "charge_transition_levels": [{"transition": "(+1/0)", "caution": "Some of these results are doubtful; see the notes after them.", "from_the_vacuum_eV": {"HSE06": -6.06, "screened hybrid": -6.08, "r²SCAN+rVV10": -5.99, "rev-vdW-DF2": -5.94, "r²SCAN+rVV10 with spin–orbit coupling": -5.98}, "above_the_valence_band_eV": {"HSE06": -0.34, "screened hybrid": -0.1, "r²SCAN+rVV10": -0.41, "rev-vdW-DF2": -0.4, "r²SCAN+rVV10 with spin–orbit coupling": -0.5}, "below_the_conduction_band_eV": {"HSE06": 2.31, "screened hybrid": 2.53, "r²SCAN+rVV10": 1.98, "rev-vdW-DF2": 1.9, "r²SCAN+rVV10 with spin–orbit coupling": 1.96}, "notes_on_the_results": {"caution": ["At the charge +1 the carrier is lower when spread over the cell in HSE06 and r²SCAN+rVV10, where a higher state that holds it is counted."]}}, {"transition": "(0/-1)", "from_the_vacuum_eV": {"HSE06": -5.03, "screened hybrid": -5.03, "r²SCAN+rVV10": -5.01, "rev-vdW-DF2": -5.06, "r²SCAN+rVV10 with spin–orbit coupling": -5.01}, "above_the_valence_band_eV": {"HSE06": 0.69, "screened hybrid": 0.96, "r²SCAN+rVV10": 0.57, "rev-vdW-DF2": 0.47, "r²SCAN+rVV10 with spin–orbit coupling": 0.47}, "below_the_conduction_band_eV": {"HSE06": 1.28, "screened hybrid": 1.48, "r²SCAN+rVV10": 1.0, "rev-vdW-DF2": 1.02, "r²SCAN+rVV10 with spin–orbit coupling": 0.99}}], "agreement_of_the_methods": "HSE06, r²SCAN+rVV10 and rev-vdW-DF2 agree on the sign of the formation energy from the elements, and span 0.14 eV, or 9% of the largest. HSE06, screened hybrid, r²SCAN+rVV10 and rev-vdW-DF2 agree on its charge at mid-gap. From the vacuum, the 4 functionals' (+1/0) levels span 0.14 eV, or 7% of HSE06's gap. From the vacuum, the 4 functionals' (0/-1) levels span 0.05 eV, or 3% of HSE06's gap.", "states": [{"charge": 1, "method": "HSE06", "net_spin_μB": 0, "structure": "One P lies 0.54 Å inwards from a site of Se, with 3 Mo at 2.29 Å.", "Bader_charges_e": ["P -0.35"], "one_electron_levels_in_the_gap_eV": {"HSE06": ["0.56: empty, 38% on Mo, 34% on P, 28% on Se"], "r²SCAN+rVV10 with spin–orbit coupling": []}, "charge_correction_eV": 0.73, "nearest_atoms": ["P 0.00 0.00 1.10", "Mo 0.00 -2.00 -0.02", "Mo -1.73 1.00 -0.02", "Mo 1.73 1.00 -0.02", "Se 0.00 0.00 -1.63", "Se -1.65 2.88 1.65", "Se 1.66 -2.87 1.65", "Se 1.65 2.88 1.65", "Se -3.32 -0.01 1.65", "Se -1.66 -2.87 1.65", "Se 3.32 -0.01 1.65"]}, {"charge": 0, "method": "HSE06", "net_spin_μB": 1, "structure": "One P lies 0.28 Å inwards from a site of Se, with 3 Mo at 2.36 Å.", "largest_moments_μB": ["P 0.43", "Mo 0.08", "Mo 0.08", "Mo 0.08"], "Bader_charges_e": ["P -0.44"], "one_electron_levels_in_the_gap_eV": {"HSE06": ["0.75: down, empty, 39% on Mo, 36% on P, 25% on Se"], "r²SCAN+rVV10 with spin–orbit coupling": ["0.30: empty"]}, "nearest_atoms": ["P 0.00 0.00 1.35", "Mo 0.00 -1.91 -0.03", "Mo -1.65 0.95 -0.03", "Mo 1.65 0.96 -0.03", "Se 0.00 0.00 -1.70", "Se 1.64 -2.83 1.63", "Se -1.63 2.84 1.64", "Se 3.28 -0.01 1.64", "Se 1.63 2.84 1.64", "Se -3.27 -0.01 1.64", "Se -1.64 -2.83 1.64"]}, {"charge": -1, "method": "HSE06", "net_spin_μB": 0, "structure": "One P lies 0.11 Å inwards from a site of Se, with 3 Mo at 2.43 Å.", "Bader_charges_e": ["P -0.52"], "one_electron_levels_in_the_gap_eV": {"HSE06": ["0.03: filled, 48% on Mo, 29% on P, 23% on Se"], "r²SCAN+rVV10 with spin–orbit coupling": ["0.05 (×2): filled"]}, "charge_correction_eV": 0.74, "nearest_atoms": ["P 0.00 0.00 1.50", "Mo 0.00 -1.86 -0.06", "Mo -1.61 0.93 -0.06", "Mo 1.61 0.93 -0.06", "Se 1.62 -2.81 1.62", "Se 3.24 0.00 1.62", "Se -3.24 0.00 1.62", "Se -1.62 -2.81 1.62", "Se -1.62 2.80 1.62", "Se 1.62 2.80 1.62", "Se 0.00 0.00 -1.74"]}], "run_times": ["r²SCAN+rVV10 single point in our DFT code (48 atoms): 16 s on 4 vCPUs (AMD EPYC).", "r²SCAN+rVV10 rough relaxations of the search, up to eight in turn, in our DFT code, 15 runs (48 atoms): 24 to 4,523 s each on 4 vCPUs (AMD EPYC, Intel Xeon).", "relaxations with a learned potential, and not DFT (48 atoms): 8 s on one shared H100.", "relaxations with the learned potential PET-MAD, and not DFT (48 atoms): 109 s on 16 vCPUs (AMD EPYC).", "r²SCAN+rVV10 single point in our DFT code, 5 runs (108 atoms): 32 to 76 s each on 16 vCPUs (AMD EPYC).", "r²SCAN+rVV10 relaxation in our DFT code, 7 runs (108 atoms): 39 to 417 s each on 16 vCPUs (AMD EPYC, Intel Xeon).", "HSE06 single point in our DFT code (108 atoms): 18 s on one H200.", "HSE06 relaxation in our DFT code, 4 runs (108 atoms): 12 to 18 s each on one H200.", "HSE06 relaxation in our DFT code, 3 runs (108 atoms): 16 to 26 s each on one H100.", "HSE06 search for a lower electronic state in our DFT code, 2 runs (108 atoms): 50 to 57 s each on one H200.", "r²SCAN+rVV10 search for a lower electronic state in our DFT code, 3 runs (108 atoms): 176 to 358 s each on 16 vCPUs (AMD EPYC).", "screened hybrid single point in our DFT code (108 atoms): 23 s on one H200.", "screened hybrid single point with a search for a lower electronic state in our DFT code, 2 runs (108 atoms): 51 to 84 s each on one H200.", "rev-vdW-DF2 single point in our DFT code (108 atoms): 30 s on 16 vCPUs (AMD EPYC).", "rev-vdW-DF2 relaxation with a search for a lower electronic state in our DFT code, 3 runs (108 atoms): 41 to 127 s each on 16 vCPUs (AMD EPYC).", "r²SCAN+rVV10 spin–orbit single point in our DFT code (108 atoms): 14 s on one H200.", "r²SCAN+rVV10 spin–orbit single point with a search for a lower electronic state in our DFT code, 2 runs (108 atoms): 19 to 33 s each on one H200.", "HSE06 search for a lower electronic state in our DFT code (108 atoms): 37 s on one H100.", "screened hybrid single point with a search for a lower electronic state in our DFT code (108 atoms): 43 s on one H100.", "r²SCAN+rVV10 spin–orbit single point with a search for a lower electronic state in our DFT code (108 atoms): 19 s on one H100."]}